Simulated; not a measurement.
{"formula": "Ti4Sb2AsP", "space_group": "P-3m1", "property": "optical response and colour of a metal", "method": {"name": "r²SCAN", "program": "dft", "known_error": "In our tests on 21 metals, its reflectance near 633 nm missed the measured one by 4 percentage points in the median, but by 19 to 28 in copper, TiN and AuAl₂, and in an earlier test by 38 in VN."}, "notes": ["The spectrum is that of independent particles, without local fields or spin–orbit coupling. The free electrons' damping isn't calculated, but taken as 0.1 eV. The transitions between bands are smeared by 0.1 eV, and their lifetimes, which would smooth peaks and dips, are left out.", "A reflectance is a flat surface's at normal incidence, and the colour is that of its mirror reflection in daylight. They and ε are means over polarisations. The film is free-standing and has that mean ε, and the sunlight is AM1.5G. The sphere is far smaller than the wavelength, and a value for a range is a mean over photon energy. The dip is the lowest clear local minimum from 390 to 750 nm, and its place is only rough.", "The lowest plasmon is taken as the first energy at which ε₁ rises through zero with an ε₂ under 2, or under 5 if that zero is sharp. The strongest peak of energy loss can lie far higher. Over 8 eV ε₁ often grazes zero, so the plasmon can be many eV wide, and another zero could have counted. Its energy hasn't been tested against measurement."], "structure": {"cell": {"a": 3.691, "c": 12.591}, "sites": [["Ti", "2d", "1/3", "2/3", 0.109], ["Ti", "2d", "1/3", "2/3", 0.4017], ["Sb", "2d", "1/3", "2/3", 0.7461], ["As", "1a", 0, 0, 0], ["P", "1b", 0, 0, 0.5]], "relaxed_in": "r²SCAN", "starting_structure": "a calculated one from the Open Quantum Materials Database"}, "values": {"unscreened_plasma_energy_of_free_electrons_eV": 2.14, "least_unscreened_plasma_energy_over_polarisations_eV": 1.79, "polarisation_of_plasmon_and_onset": "across c", "lowest_plasmon_eV": 18.67, "interband_onset_eV": null, "reflectance_percent": {"450 nm": 48, "550 nm": 47, "633 nm": 45, "650 nm": 46}, "permittivity_at_633_nm": {"ε1": 5.5, "ε2": 15}, "dip_in_reflectance": {"wavelength_nm": 620, "reflectance_percent": 45}, "interband_ε2": {"0.5 eV": 55, "0.75 eV": 42, "1 eV": 35, "1.25 eV": 25, "1.5 eV": 21, "2 eV": 15, "3 eV": 18, "5 eV": 8.0}, "colour_CIELAB": {"L*": 74, "a*": 0, "b*": -2, "C*": 2}, "sunlight_absorbed_by_an_opaque_piece_percent": 48, "daylight_through_a_10_nm_film_percent": 27, "width_of_hyperbolic_range_eV": 0.0, "absorption_of_a_small_sphere_in_water_um2_per_um3": {"400 to 700 nm": 12, "700 to 1350 nm": 5.6}, "mean_interband_ε2_from_800_to_2500_nm": 34}, "ground_state": {"method": "r²SCAN", "program": "dft", "energy_above_hull_meV_per_atom": 3, "magnetic_order": "none"}, "notes_on_the_results": {"notes": ["The free electrons' plasma energy is 2.14 eV (2.3 across c and 1.8 along c). The plasmon is given for light polarised across c, where the crystal conducts best. That polarisation's ε₁ first rises through zero at 0.54 eV, but with an ε₂ of 49 that is too damped to count as a plasmon. The lowest zero that is sharp, or has little loss, is the plasmon at 18.67 eV.", "Up to 8 eV, the mean ε₂ of the transitions between bands has a local peak of 19 at 2.9 eV. For light polarised across c, the ε₂ of the transitions between bands is already over 1 at 0.3 eV, the lowest energy that is looked at, so no onset is given. A clear window, in which it stays under 1 just above the plasmon, is looked for only where the plasmon lies under 5 eV.", "At 633 nm, by axis, ε is 8.6 + 13i across c and −0.64 + 17i along c. Depending on the polarisation, it reflects 41% across c and 52% along c, a contrast of 11 points.", "The absorption of a small sphere of it in water has no strong, clear peak between 0.5 and 5 eV, but rises to 63 μm² per μm³ by 5 eV. The sphere's plasmon needs ε₁ near −3.5 and a small ε₂.", "From 1.13 eV to 2.33 eV, ε₁ is negative for one polarisation and positive for another, and that is the widest of several such stretches. But to count as hyperbolic it has to be larger in size than ε₂ in both, and no such range is 0.05 eV wide. Within that stretch it comes nearest at 1.72 eV, where ε is 6.3 + 16i across c and −4.7 + 22i along c."]}, "run_times": {"this_property": ["r²SCAN single point with independent-particle optics (8 atoms, 576 k-points, 64 empty bands, k·p interpolation between the k-points): 38 min on 4 vCPUs (AMD EPYC)."]}}